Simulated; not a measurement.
{"formula": "MgWO4", "space_group": "P2/c", "property": "point defect", "of": {"defect": "interstitial H"}, "method": {"name": "r²SCAN supercell at one k-point, searched from several starting structures in PBEsol, corrected for its size, and set against HSE06's band edges", "program": "VASP 6.6.1, with our DFT code for the band edges and the permittivity, and pydefect 0.10.1 for the correction", "known_error": "This sort of defect wasn't checked systematically, but donors' levels deeper than 0.1 eV were 0.4 eV from measured ones on average, and anion vacancies' 0.6 eV; formation energies were 0.5 eV off for Schottky and Frenkel pairs, nearly all in halides, and a like calculation of neutral oxygen vacancies was 0.8 eV off."}, "notes": ["Charges from +1 to −1 were calculated, in a supercell of 96 atoms whose images lie 11.0 Å apart. There, at one mean-value k-point, away from Γ, VASP relaxed twelve defect structures with PBEsol, and then, with r²SCAN, the best at each charge that the defect held. A relaxation stops, often at its first step in the second functional, once it is predicted to gain under 4 meV more in the first or 8 meV in the second, and that gain is counted. One that runs out of steps may have up to 50 meV left. The size correction (after Kumagai and Oba) uses a static permittivity of 10.9 to 18.2 by axis.", "Only its likeliest places were calculated, so a lower one may have been missed. Only the nearest neighbours are listed, so longer bonds may be left out. In such a compound of W, HSE06's gap may be too wide as well as too narrow, and the levels' depths err with it. The edges' error also passes into the formation energies of charged states, and of those with a shallow or localised carrier.", "The remaining notes are on the crystal's structure and ground state.", "In a wide-gap oxide of Ti, V, Nb, Ta, Mo or W, the gap in r²SCAN is typically 0 to 15% below the measured edge of absorption, by our tests."], "caution": "The crystal's structure or ground state is in some doubt; see the notes after the results.", "structure": {"cell": {"a": 4.685, "b": 5.687, "c": 4.923, "beta": 90.5}, "sites": [["Mg", "2e", 0, 0.1713, 0.25], ["W", "2f", 0.5, 0.6827, 0.25], ["O", "4g", 0.243, 0.1229, 0.5995], ["O", "4g", 0.284, 0.3926, 0.0633]], "relaxed_in": "r²SCAN", "starting_structure": "a measured one from the Crystallography Open Database"}, "values": {"host_band_gap_eV": 4.85, "stable_charges": [1, 0], "further_charges_may_be_stable": true, "transition_levels": [{"charges": "+1/0", "above_valence_band_eV": 3.79, "below_conduction_band_eV": 1.06, "kind": "electron localised at the defect"}], "formation_energy_with_fermi_level_at_valence_band_top_eV": {"+1": -2.57, "0": 1.22, "-1": 6.76}, "formation_energy_with_fermi_level_in_mid_gap_eV": -0.15, "growth_for_these_energies": {"favours_the_defect": "most", "chemical_potentials_from_elements_at_0_K_eV": {"H": -0.71}, "in_equilibrium_with": ["H₂ gas at 1000 K and 1 bar"]}, "unpaired_electrons": {"+1": 0, "0": 1}, "capture_of_a_carrier": {"charge_before": 0, "captures": "hole", "zero_phonon_line_eV": 3.79, "relaxation_energy_eV": 0.91, "mean_phonon_energy_meV": 86, "huang_rhys_factor": 10.6, "classical_barrier_to_nonradiative_capture_eV": 2.29, "emission_peak_if_radiative_eV": 2.88, "emission_width_at_300_K_eV": 0.68}}, "ground_state": {"method": "r²SCAN", "program": "our DFT code", "energy_above_hull_meV_per_atom": 0, "magnetic_order": "none"}, "notes_on_the_results": {"notes": ["Aligned by the mean electrostatic potential, HSE06's valence-band top lies 0.75 eV below r²SCAN's, and its conduction-band bottom 0.42 eV above r²SCAN's, whose gap is 3.67 eV with the supercell's settings. These values leave out spin–orbit coupling, which narrows the ground state's gap by 0.02 eV. Unless it is said below, a deep level stays put while those edges move, so its depth changes by that edge's shift.", "At the level (+1/0) the electron is localised on a single W (one with 6 O neighbours). Its energy is taken from the orbital that it fills, in the distorted cell with that orbital empty, since r²SCAN would spread it out, and moves with the conduction-band bottom from r²SCAN to HSE06. It isn't known whether the defect can turn negative, since no starting structure put a second electron into the first one's distortion.", "At a charge of +1, it has 1 O at 1.04 Å. At a charge of 0 the defect has the localised electron. 72% of its orbital is on one W, with 12% on one O nearby. The W's 6 bonds to O, of 1.78 to 2.12 Å, change by between −0.02 and +0.09 Å.", "At a charge of −1 it or the atoms near it can rearrange, but the best such structure that was found misses being stable by 0.70 eV where it comes nearest: it has 1 W at 1.60 Å and 1 O at 1.71 Å.", "At a charge of 0 the defect can capture a hole from the valence-band top, which frees 3.79 eV. The atoms then move, by 1.8 amu^½ Å in mass-weighted distance, and give 0.91 eV to phonons, so the emission peaks at 2.88 eV. Of that relaxation, 0.30 eV is the correction for the cell's size, mostly for the ions' polarisation beyond it. The motion and its forces are only those within the cell. By the forces that set off that motion, the phonons' mean energy is 86 meV, and so the Huang–Rhys factor is 11. That makes the band 0.66 eV wide at half its height in the cold, and 0.68 eV at 300 K. The two states' parabolas cross 2.3 eV up, which is the classical barrier to capture without light. Any error in HSE06's gap passes into these energies. Stiff modes rule the phonons' mean energy, so the Huang–Rhys factor is a lower bound. The hole is taken from its band's edge, though by this method it first traps itself in this crystal, by 0.71 eV, which would lower the zero-phonon line by as much. In our tests in GaN, this method's emission peaks were 0.15 to 0.9 eV too low.", "By this method an electron also traps itself in the perfect crystal, by 0.39 eV, so no more than the rest of its depth binds it to the defect.", "H₂ is taken as no richer than at 1000 K and 1 bar, and all else is at 0 K. Steam and hydrogen's other gaseous compounds are counted only as solids at 0 K, so in a crystal that hydrogen reduces easily the true formation energy is higher. With the Fermi level less than 2.57 eV above the valence-band top its energy is below zero, so it would form until it had pushed the Fermi level back.", "The remaining notes are on the crystal's structure and ground state.", "Only estimates put some other structures of this formula higher, so one may still be lower. They rest partly on a stored DFT result in our DFT code's r²SCAN, and partly on a structure that a learned potential relaxed, and DFT didn't."]}, "run_times": {"this_property": ["Our DFT code, r²SCAN single point (12 atoms, 72 k-points): 5 s on 4 vCPUs (AMD EPYC).", "Our DFT code, HSE06 single point with band energies (12 atoms, 48 k-points, bands at 4 k-points): 36 s on 16 vCPUs (AMD EPYC).", "Our DFT code, r²SCAN single point with band energies (12 atoms, 160 k-points, bands at 4 k-points): 8 s on 4 vCPUs (AMD EPYC).", "Our DFT code, r²SCAN DFPT Γ-point phonons, permittivity and Born charges with their ground state (12 atoms, 72 k-points, further k-points of its own for the field's response): 18 s on 16 vCPUs (AMD EPYC).", "pydefect, finite-size charge corrections, 20 runs: 2 to 4 s each on 4 vCPUs (AMD EPYC), summing to 52 s.", "Its runs, timed or not, include those on the perfect crystal, and any on an element, but not those behind its hull of competing phases."]}}